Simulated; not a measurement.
{"formula": "NiSe2", "space_group": "Pa-3", "property": "Bader charges", "method": {"name": "r²SCAN, with Bader's analysis of the density", "program": "our DFT code", "known_error": "In our tests on over 100 crystals, our DFT code's and VASP's mean charges of an element differed by 0.01 e in the median, and by about 0.3 e at most, in perchlorates, where our DFT code's match a calculation with all the electrons."}, "notes": ["A Bader charge is not an oxidation state: in a salt it's usually smaller, and in an alloy it also counts how the atoms share the space.", "Our own script averages the atoms' charges, and gives any maximum of the density on a bond between two like atoms of a non-metal or metalloid to those atoms.", "The remaining notes are on the crystal's structure and ground state.", "r²SCAN's large moments can open a gap in a chalcogenide or pnictide of Fe, Co or Ni that is really a metal, as FeSe is, though a real gap may also be over twice as wide.", "r²SCAN can choose the wrong magnetic order, or give one to a crystal that really has none."], "caution": "The crystal's structure or ground state is in some doubt; see the notes after the results.", "values": {"mean_charges_e": {"Ni": 0.64, "Se": -0.32}, "mean_basin_volumes_Å3": {"Ni": 11.5, "Se": 21.7}}, "structure": {"cell": {"a": 6.034}, "sites": [["Ni", "4a", 0, 0, 0], ["Se", "8c", 0.3861, 0.3861, 0.3861]], "relaxed_in": "r²SCAN", "starting_structure": "a measured one from the Crystallography Open Database"}, "ground_state": {"method": "r²SCAN", "program": "our DFT code", "energy_above_hull_meV_per_atom": 0, "magnetic_order": "antiferromagnetic"}, "notes_on_the_results": {"notes": ["The remaining notes are on the crystal's structure and ground state.", "In its magnetic order, a distortion strains the crystal by up to 0.2% and shifts atoms by up to 0.02 Å, which is averaged out in the structure that is given."]}, "run_times": {"this_property": ["Our DFT code, r²SCAN single point with Bader charges (24 atoms, 216 k-points, spin-polarised): 2.6 min on 16 vCPUs (AMD EPYC)."]}}